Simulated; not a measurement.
{"property": "binding of a point defect to a dislocation", "host": "InP", "host_structure": "zinc-blende", "dislocation": "perfect 60° dislocation", "burgers_vector": "1/2⟨110⟩, 4.18 Å long", "line": "⟨110⟩", "glide_plane": "{111}", "core": "P core", "form": "glide set, with a 5/7 ring and a single period (rings as seen along the line)", "defect": "In in place of P", "series": ["Substitutes for P, and its vacancy, at the perfect 60° dislocation (P core) in InP, by defect", "In in place of P at the dislocations of InP, by dislocation"], "definition": "The defect's energy in the perfect crystal less that at its best place found at the core, each over the same cell without it, so that a positive value means attraction. The defect is defined by the atoms added and removed, and may take any shape. The main value has the Fermi level 63% of the way up each method's own gap, which is about as near to the middle as the clean cores stay neutral in HSE06, and on each side the charge that HSE06 makes stable there, among those found. The cores' own bands keep their filling.", "cell": "A periodic cell of 576 atoms, 16.7 Å long along the line, has two straight dislocations of opposite sign. Each lies 20 Å from the nearest other, and the cell was strained to cancel its mean stress, except along the line. They were begun undissociated, and the cell is too small for widely split partials. The two cores are chemically unlike, and can carry opposite charges, which shifts each one's electrostatic potential. One dislocation takes the defect.", "method": "Plane-wave PAW DFT in our DFT code, at 0 K, with no vibrations or spin–orbit coupling. Every run has a cutoff of 330 eV (the middle of its fade, and below the program's default for many elements) and Gaussian smearing of 0.01 eV. r²SCAN relaxed the structures, at its own lattice. The values in HSE06 and a dielectric-dependent r²SCAN hybrid (10.3% exact exchange, which is 1/ε∞ in r²SCAN) are single points on those. Each supercell's energy follows our DFT code's search for lower electronic states, magnetic ones included. The reference is a perfect supercell of 576 atoms with the same length along the line. Forces are under 0.02 eV/Å, at the k-point (¼, ¼, ¼). Charged cells have Kumagai and Oba's correction, with r²SCAN's static permittivity (a mean of 12.7), and the two cells are aligned by the potential at the atoms farthest from the cores. A charge counts only where our own test finds its carriers bound to the defect, and not spread through the cell or along a core. A carrier that only a hybrid's own relaxation would trap is missed.", "search": "At the core the learned potential PET-MAD made 57 relaxations, from unlike sites and from random leaps. At each charge of the main search another learned potential relaxed 37 starts. DFT relaxed 25 structures: the lowest of those and some sites picked for their strain or bonding, and at other charges its own lowest and some with a bond opened. The perfect crystal was searched likewise, with 19 in DFT.", "known_errors": "This kind of calculation missed its small check against measurements. In Si, r²SCAN binds neutral O 44% and neutral B 90% more strongly than measured, and neutral Au 53% more weakly, though measurements average over sites. A weaker check of sites, mostly against images of nitride alloys, passed with 9 of 10: in eight cases in GaN, AlN and diamond (four from one experiment) r²SCAN puts the solute on the observed side of the core, as its size alone would, and in GaN it picks the dislocation that gathers more Al, but not the one that gathers more Mg. Binding energies in other hosts, and the charge levels, are unchecked. In 15 repeats, a cell with 1.8 times the atoms changed r²SCAN's binding by 0.025 eV (3%) on average, and by up to 0.08 eV (20%) for a charged dopant in GaAs. In 5, a longer line changed it by 0.016 eV (1%) on average. In 29 random cases, two searches from different seeds, one twice as wide and neither with exchanges of atoms, gave main values within 0.05 eV in 25. For a vacancy and an interstitial in SiC they differed by 0.6 and 0.7 eV (19 and 66%). In 6 cases the energy at some charge differed by over 0.1 eV, so the other charges and the levels are less sure. On 67 bindings in 14 semiconductors, r²SCAN in VASP differed by 0.024 eV (2%) on average, and at most by 0.18 eV (43%), for Cu in InP. That leaves out five in which VASP ended in another spin state, and those in which it gave no value. In 58 tests of r²SCAN, PBEsol and RPBE on small cells, these settings gave forces within 0.5% of those at 600 eV with the default cores.", "doubts": ["A charged defect's binding here includes the electrostatic potential of a charged line, which depends on the distance to the other core, and in a real crystal on its screening."], "charge": {"at_the_core": 2, "in_the_perfect_crystal": 0}, "binding_energy_eV": {"r²SCAN": 2.65, "HSE06": 2.94, "dielectric-dependent r²SCAN hybrid": 2.68}, "agreement": "All find attraction. They span 0.29 eV, or 11% of their mean size.", "by_charge": {"+3": {"r²SCAN at the core": "not calculated", "r²SCAN in the perfect crystal": "4 In at 2.85–3.06 Å, 1.0 μB, and metastable, as freeing carriers to a band gains 0.23 eV"}, "+2": {"r²SCAN at the core": "2 P + 1 In at 2.46–2.78 Å, 0.0 μB", "r²SCAN in the perfect crystal": "4 In at 2.85–3.12 Å, 2.0 μB", "binding_eV": {"r²SCAN": 3.47, "HSE06": 3.74}}, "+1": {"r²SCAN at the core": "2 P + 2 In at 2.46–3.01 Å, 1.0 μB", "r²SCAN in the perfect crystal": "4 In at 2.83 Å, 3.0 μB", "binding_eV": {"r²SCAN": 2.78, "HSE06": 2.95}}, "0": {"r²SCAN at the core": "2 P + 2 In at 2.46–2.84 Å, 0.0 μB", "r²SCAN in the perfect crystal": "4 In at 2.74–2.77 Å, 2.0 μB", "binding_eV": {"r²SCAN": 2.26, "HSE06": 2.42}}, "−1": {"r²SCAN at the core": "not calculated", "r²SCAN in the perfect crystal": "4 In at 2.68–2.71 Å, 1.0 μB"}, "−2": {"r²SCAN at the core": "leaves electrons in a band", "r²SCAN in the perfect crystal": "4 In at 2.64–2.65 Å, 0.0 μB"}}, "charge_levels": {"about": "Transitions between the charges that count, in eV above the perfect crystal's valence edge, so with no shallow, hydrogen-like ones. HSE06 has only the charges that r²SCAN makes stable in or near its gap, at the core or in the crystal. The core's are given only within the window in which the clean core stays neutral, as judged by the clean array's bands and by opening or forming a bond to trap two carriers, with like trials of one.", "r²SCAN": {"crystal's_gap": 1.03, "in_the_perfect_crystal": {"+1/0": 0.49, "0/−1": 0.75}, "window": [0.53, 0.89], "at_the_core": {"+2/+1": 0.67}, "binding_eV_with_the_Fermi_level_at_the_window's_ends": [2.88, 2.24]}, "HSE06": {"crystal's_gap": 1.36, "in_the_perfect_crystal": {"+2/+1": 0.18, "+1/0": 0.73, "0/−1": 0.97, "−1/−2": 1.29}, "window": [0.81, 1.2], "at_the_core": {"+2/+1": 0.97}, "binding_eV_with_the_Fermi_level_at_the_window's_ends": [3.03, 2.26]}}, "by_place": {"about": "r²SCAN's binding at each unlike place that it relaxed, with the charge 0 there and in the perfect crystal.", "columns": ["x from the core's middle (Å)", "y", "the clean site's volume (% over the crystal's)", "nearest atoms", "binding (eV)"], "rows": [[0.9, 0.0, 1.0, "2 P + 2 In at 2.46–2.84 Å, with 0 μB, for 2 in the crystal", 2.26], [-0.3, -0.2, -9.4, "2 P + 3 In at 2.51–3.10 Å, with 0 μB, for 2 in the crystal", 2.02], [-0.3, 1.2, -9.4, "3 P + 1 In at 2.60–2.69 Å, with 0 μB, for 2 in the crystal", 1.84], [-1.0, 3.4, 6.7, "4 In at 2.73–2.96 Å, with 0 μB, for 2 in the crystal", 0.92], [11.0, 10.4, -0.1, "4 In at 2.69–2.82 Å, with 0 μB, for 2 in the crystal", -0.01, "between the dislocations"]]}, "structures_in_r²SCAN": {"about": "Of the main states. Atoms are given in Å from the guest, with z along the line, and at the core y normal to {111}. The crystal's nearest neighbours are 2.56 Å apart. A Löwdin charge depends on its basis, and suits only a comparison of the two places.", "clean_core": {"period_ang": 4.18, "in_8.35_ang_of_line": {"rings_of_3_4_5_or_7_atoms": {"5": 2, "7": 6}, "atoms_without_their_four_usual_neighbours": {"P bonded to 2 In and 1 P": 2, "P bonded to 3 In and 1 P": 2}}, "shortest_and_longest_bonds_ang": {"In–P": [2.49, 2.72], "P–P": [2.21, 2.21]}, "least_and_greatest_bond_angle_deg": [83, 136]}, "at_the_core": {"ang_from_the_core's_middle": 1.0, "side": "level with its middle", "clean_site's_Voronoi_volume_percent_over_the_crystal's": 1.0, "clean_site's_neighbours": {"In": 2, "P": 1}, "electron's_potential_energy_at_the_clean_site_over_the_far_atoms'_eV": 0.26, "nearest_atoms": "2 P + 1 In at 2.46–2.78 Å", "ang_off_its_site": 1.73, "host_atoms_that_moved_over_0.3_bonds": 0, "Lowdin_charge_e": 0.24, "moment_added_to_the_cell_muB": 0.0, "charge_correction_eV": 0.22, "atoms": ["In 0.00 0.00 0.00", "P -2.42 -0.06 0.46", "P 0.05 -0.09 -2.60", "In 2.43 0.89 1.01", "In 0.75 -2.76 1.90", "In 0.64 -2.59 -2.37", "In -3.21 1.10 -1.62", "In -2.77 -2.56 0.15", "P 3.61 0.15 -1.12", "P 1.87 -3.31 -0.27", "P 1.71 3.43 0.78", "P -1.97 -0.06 -3.52", "In -2.89 1.08 2.67", "In 2.28 1.01 -3.29", "P -1.64 -3.49 -1.92", "P -1.63 -3.34 2.24", "P -2.27 3.53 -1.51", "In 0.34 4.24 -1.37"]}, "in_the_perfect_crystal": {"nearest_atoms": "4 In at 2.74–2.77 Å", "ang_off_its_site": 0.02, "host_atoms_that_moved_over_0.3_bonds": 0, "Lowdin_charge_e": -0.16, "moment_added_to_the_cell_muB": 2.0, "guest's_Hirshfeld_moment_muB": 0.51, "relaxation_volume_from_the_cell's_pressure_ang3": 18.3, "atoms": ["In 0.00 0.00 0.00", "In 2.55 0.99 0.12", "In -0.09 -2.74 -0.11", "In -1.35 0.83 -2.27", "In -1.24 1.00 2.27", "P 3.60 0.03 -2.05", "P 1.17 -3.41 2.05", "P -1.23 3.40 -2.09", "P -3.62 0.02 2.09", "P -0.01 -0.01 -4.25", "P 0.01 0.01 4.25", "P 1.21 -3.48 -2.16", "P 3.69 0.02 2.16", "P 2.45 3.53 0.02", "P -2.51 -3.49 -0.02", "P -1.23 3.53 2.14", "P -3.74 -0.01 -2.14"]}}, "run_times": ["r²SCAN relaxation of the host alone in the dipole's cell, with a search for lower electronic states, in our DFT code (576 atoms): 53 s on one H200.", "a search of a defect's sites and shapes, with the learned potential PET-MAD, 2 runs (576 atoms): 276 to 346 s each on 16 vCPUs (AMD EPYC).", "r²SCAN relaxation of the defect in the dipole's cell, with a search for lower electronic states, in our DFT code, 16 runs (576 atoms): 53 to 380 s each on one H200.", "relaxations with a learned potential, and not DFT, 10 runs (576 atoms): 6 to 22 s each on one shared H100.", "r²SCAN relaxation of the defect in the dipole's cell, with a search for lower electronic states, in our DFT code, 9 runs (576 atoms): 53 to 87 s each on one H100.", "HSE06 single point of the defect in the dipole's cell, with a search for lower electronic states, in our DFT code, 2 runs (576 atoms): 108 to 109 s each on one H200.", "HSE06 single point of the host alone in the dipole's cell, with a search for lower electronic states, in our DFT code (576 atoms): 116 s on one H100.", "HSE06 single point of the defect in the dipole's cell, with a search for lower electronic states, in our DFT code (576 atoms): 135 s on one H100.", "r²SCAN relaxation of carriers that the clean core traps, in the dipole's cell, with a search for lower electronic states, in our DFT code (576 atoms): 379 s on one H200.", "HSE06 single point of carriers that the clean core traps, in the dipole's cell, with a search for lower electronic states, in our DFT code (576 atoms): 240 s on one H200.", "r²SCAN relaxation of carriers that the clean core traps, in the dipole's cell, with a search for lower electronic states, in our DFT code, 7 runs (576 atoms): 55 to 415 s each on one H100.", "r²SCAN relaxation of the host after the guest has left, in the dipole's cell, with a search for lower electronic states, in our DFT code (576 atoms): 72 s on one H100.", "HSE06 single point of carriers that the clean core traps, in the dipole's cell, with a search for lower electronic states, in our DFT code, 2 runs (576 atoms): 127 to 142 s each on one H100.", "dielectric-dependent r²SCAN hybrid single point of the defect in the dipole's cell, with a search for lower electronic states, in our DFT code (576 atoms): 138 s on one H200.", "dielectric-dependent r²SCAN hybrid single point of the host alone in the dipole's cell, with a search for lower electronic states, in our DFT code (576 atoms): 153 s on one H100.", "r²SCAN relaxation of the host alone in the perfect supercell, with a search for lower electronic states, in our DFT code (576 atoms): 46 s on one H100.", "r²SCAN relaxation of the defect in the perfect supercell, with a search for lower electronic states, in our DFT code, 13 runs (576 atoms): 78 to 711 s each on one H200.", "r²SCAN relaxation of the defect in the perfect supercell, with a search for lower electronic states, in our DFT code, 6 runs (576 atoms): 54 to 190 s each on one H100.", "HSE06 single point of the defect in the perfect supercell, with a search for lower electronic states, in our DFT code, 2 runs (576 atoms): 122 to 138 s each on one H200.", "HSE06 single point of the host alone in the perfect supercell, with a search for lower electronic states, in our DFT code (576 atoms): 111 s on one H200.", "HSE06 single point of the defect in the perfect supercell, with a search for lower electronic states, in our DFT code, 4 runs (576 atoms): 115 to 144 s each on one H100.", "dielectric-dependent r²SCAN hybrid single point of the defect in the perfect supercell, with a search for lower electronic states, in our DFT code (576 atoms): 201 s on one H100.", "dielectric-dependent r²SCAN hybrid single point of the host alone in the perfect supercell, with a search for lower electronic states, in our DFT code (576 atoms): 148 s on one H200."]}